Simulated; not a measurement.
{"formula": "CsTbCdSe3", "space_group": "Cmcm", "property": "relaxed structure and ground state", "method": {"name": "r²SCAN+D4", "program": "our DFT code", "in_general": "The crystal is relaxed with density functional theory in our DFT code, a plane-wave PAW code, using r²SCAN+D4, with spin. That is r²SCAN, a meta-GGA functional, with the D4 correction for dispersion forces. DFT starts from a learned potential's guess (PET-MAD or PET-OMat) where that lies near the starting structure, and from the starting structure too where the guess goes far. A few collinear magnetic orders are tried wherever a moment survives, and the relaxation keeps the starting symmetry unless such an order lowers it. All this is at 0 K, for perfectly ordered crystals, without zero-point energy, spin–orbit coupling or a Hubbard U. D4 adds an attraction between pairs of atoms, whose strength goes by their elements, their numbers of neighbours and their estimated charges, and a term for triples. For many elements the pairs' strength can change abruptly with the number of neighbours, which put steps of up to 40 meV per atom in the energies of their measured crystals as we scaled the cells. Such steps turned up with Be, Na, Mg, K, Ca, Cr, Mn, Fe, Co, Ni, Rb, Sr, Tc, Ru, Pd, In, Sn, Cs, Ba, Eu, Re, Os, Tl and Pb, though seldom with some of them. Smaller ones, of up to about 7 meV per atom, also turned up with some of the other elements, most often Mo and W.", "caveats": ["Holding 4f in the core leaves false steps in formation energy. Beyond La's own error against measurement, our sesquioxides in plain r²SCAN are bound too weakly by 0.4 eV for each Pr, 0.25 for Nd and 0.1 for Sm, and too strongly by up to 0.1 for Tb to Er and 0.2 for Tm.", "The steps are smaller in alloys. The energy above competing phases mostly cancels these steps. A frozen 4f shell overstates the lanthanides' contraction. In our r²SCAN tests against measured cells, insulators' volumes were typically 2% too large with Pr or Nd and 1 to 2% too small with Dy to Tm, against 0.5% too large with Y, La or Lu.", "Our PAW files hold the 4f electrons of Tb in the core, as those of a trivalent ion, so its 4f moments and levels are left out unless a method treats that shell by name."]}, "notes": ["Tb is calculated as trivalent, with its 4f electrons held in the core, so their moment and levels are left out. Its PAW file is pslibrary's, regenerated by Quantum ESPRESSO 7.5's atomic code with an added f projector that was set by agreement with VASP.", "Holding 4f in the core leaves false steps in formation energy. Beyond La's own error against measurement, our sesquioxides in plain r²SCAN are bound too weakly by 0.4 eV for each Pr, 0.25 for Nd and 0.1 for Sm, and too strongly by up to 0.1 for Tb to Er and 0.2 for Tm. Gd's and Lu's, with 4f in the valence, are 0.15 and 0.2 too weak on that scale. The steps are smaller in alloys. The energy above competing phases mostly cancels these steps. A frozen 4f shell overstates the lanthanides' contraction. In our r²SCAN tests against measured cells, insulators' volumes were typically 2% too large with Pr or Nd and 1 to 2% too small with Dy to Tm, against 0.5% too large with Y, La or Lu.", "The dispersion term of r²SCAN+D4 can change abruptly with an atom's number of neighbours. As we scaled measured crystals' cells, this put steps of up to 5 meV per atom in the energies of some with Cs. We didn't check this crystal or its elements' references for such a step. One could make its cell and energy wrong."], "values": {"volume_Å3_per_atom": 31.62, "density_g_per_cm3": 5.61, "band_gap_eV": 2.67, "least_direct_gap_eV": 2.67, "magnetic_order_without_4f_moments": "none"}, "structure": {"cell": {"a": 4.267, "b": 15.977, "c": 11.131}, "sites": [["Cs", "4c", 0, 0.257, 0.25], ["Tb", "4a", 0, 0, 0], ["Cd", "4c", 0, 0.5419, 0.25], ["Se", "4c", 0, 0.9407, 0.25], ["Se", "8f", 0, 0.3802, 0.5455]], "relaxed_in": "r²SCAN+D4", "starting_structure": "a measured one from the Crystallography Open Database", "before_relaxation": {"space_group": "Cmcm", "cell": {"a": 4.261, "b": 15.832, "c": 11.11}, "sites": [["Cs", "4c", 0, 0.2574, 0.25], ["Tb", "4a", 0, 0, 0], ["Cd", "4c", 0, 0.5416, 0.25], ["Se", "4c", 0, 0.9402, 0.25], ["Se", "8f", 0, 0.3793, 0.546]]}}, "measured": ["Measured at 153 K: a = 4.261 Å, b = 15.832 Å and c = 11.110 Å (Mitchell et al., Inorganic Chemistry, 2003; COD 4313793). The relaxed volume is 1.2% larger. In the measured cell, the relaxed fractional coordinates put every atom within 0.02 Å of its measured place."], "notes_on_the_results": {"notes": ["Relaxed CsTbCdSe₃: space group Cmcm, 12 atoms in the primitive cell, 31.62 Å³ per atom, 5.61 g/cm³", "Neighbours: Cs has 8 Se (2 at 3.63, 4 at 3.81 and 2 at 3.83 Å). Tb has 6 Se (4 at 2.91 and 2 at 2.94 Å) [TbSe₆ octahedron, angles 86 to 94°]. Cd has 4 Se (2 at 2.59 and 2 at 2.68 Å) [CdSe₄ tetrahedron, angles 106 to 123°]. Se1 has 2 Cd at 2.68 Å, 2 Tb at 2.94 Å and 2 Cs at 3.63 Å. Se2 has 1 Cd at 2.59 Å, 2 Tb at 2.91 Å and 3 Cs (2 at 3.81 and 1 at 3.83 Å). The shortest Tb–Cd distance is 3.57 Å.", "Formation energy: −1.607 eV per atom, from bcc Cs (space group Im-3m), hcp Tb (space group P6_3/mmc; taken without spin, though weak 5d moments would lower it by about 20 meV per atom), hcp Cd (space group P6_3/mmc) and trigonal Se (space group P3_121).", "Magnetism: no moments survive from a start with parallel spins. Tb's 4f moment is left out, since its 4f electrons are held in the core.", "Band gap (r²SCAN+D4): 2.67 eV, direct, at Γ."]}, "run_times": {"this_calculation": ["Our DFT code, r²SCAN+D4 single point, 2 runs (12 atoms): 17 s (120 k-points) and 19 s (24 k-points, spin-polarised) on 4 vCPUs (AMD EPYC).", "Our DFT code, r²SCAN+D4 relaxation (12 atoms, 24 k-points, 5 steps): 23 s on 4 vCPUs (AMD EPYC).", "Our DFT code, r²SCAN+D4 single point with band energies (12 atoms, 24 k-points, bands at 49 k-points): 7 s on 16 vCPUs (AMD EPYC).", "Our DFT code, r²SCAN+D4 single point with band energies (12 atoms, 24 k-points, bands at 8 k-points): 18 s on 4 vCPUs (AMD EPYC).", "Together these used 7.0 vCPU-minutes."]}}